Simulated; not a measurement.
{"material": "amorphous Ga₀.₆Si₀.₄O₁.₀₃N₀.₄₄ on GaN", "family": "amorphous insulators on GaN and silicon carbide", "design": {"channel": "GaN", "host": "Ga", "guest": "Si", "share": 0.4, "nitrogen": 0.3}, "what": "one periodic stack of amorphous Ga₀.₆Si₀.₄O₁.₀₃N₀.₄₄ and GaN(0001), with two interfaces", "formula": "Ga153H18N147O62Si22", "method": "Quenched from the melt with the learned potential PET-MAD, and partly relaxed in r²SCAN with the channel's inner planes held. The barriers use this stack's line-up, HSE06 edges for the channel, and dielectric-dependent PBE0 edges for the vibrating glass. The channel is two mirrored halves, whose backs are capped with hydrogen and face each other across a gap.", "check_against_measurements": {"summary": "Barriers for holes were compared with 18 photoemission values from three groups, mostly of simple oxides on GaN. A change of insulator within one group's values was 0.63 eV off, against 1.03 eV for predicting no change, but among the metal oxides alone it was hardly better than predicting no change. Barriers for electrons failed the same check (1.6 eV off, no better than no change), and oxynitrides, the interface's own dipole and the other properties are unchecked.", "properties": {"barrier for holes": {"bar": "missed, with an error in a change of 0.63 eV, where 0.5 was allowed and predicting no change gives 1.03", "least_change_taken_as_resolved": "0.65 eV"}}, "failed": {"barrier for electrons": "an error in a change of 1.63 eV, against a bar of 0.50 and 1.60 for predicting no change"}}, "known_limit": "Against 12 measured cases on GaN and SiC, ten of this method's conduction edges were within about 0.8 eV, as often high as low. MgO's was about 3 eV too low, and that of an oxide of Al and Ti 1.5 eV too high. So a change in the barrier for electrons between insulators was no better than predicting none.", "caveats": ["By our own rule, a cell is partly crystallised if its cations' strongest Bragg peak is over half a perfect crystal's. Glassy ones have 0.15 to 0.4 of it, and some lie between.", "The hybrid's gaps of these glasses can miss those of real films by about 2 eV either way. Silica's is 9.9 eV against a measured 8.9 (Afanas'ev and Stesmans, 2000), and MgO's barriers on GaN are 2.3 eV for holes and 0.1 for electrons, against a measured 1.2 and 2.8 (Supardan and colleagues, 2019)."], "against_photoemission": "This very pair wasn't compared. In the check's Ga₂O₃ on GaN, the insulator's conduction edge over the channel's valence edge is 0.38 eV below one group's measured value, and the barrier for holes is within 0.1 eV of one group's measured value. Nitrogen moves the valence edge, and this design may miss by another amount.", "quench_ps": 13.8, "partly_crystallised": false, "strongest_bragg_peak_of_the_cations": 0.223, "barriers_ev": {"electrons": 1.866, "holes": -0.195}, "r2scan_gap_at_one_k_point_ev": 0.736, "largest_force_left_ev_angstrom": 0.061, "structure_from_learned_potential": {"lattice_angstrom": [[9.567, 5.524, 0.0], [-9.567, 5.524, 0.0], [0.0, 0.0, 48.541]], "sites_fractional": [["Ga", 0.0076, 0.5144, 0.5775], ["Ga", 0.1718, 0.8423, 0.578], ["Ga", 0.001, 0.0048, 0.5763], ["Ga", 0.1724, 0.3369, 0.5738], ["Ga", 0.3374, 0.6767, 0.5783], ["Ga", 0.3377, 0.1716, 0.5748], ["Ga", 0.4966, 0.4994, 0.58], ["Ga", 0.6654, 0.8407, 0.5781], ["Ga", 0.5048, 0.0057, 0.5765], ["Ga", 0.6782, 0.3469, 0.5793], ["Ga", 0.8391, 0.6753, 0.578], ["Ga", 0.84, 0.1752, 0.5784], ["N", 0.1714, 0.6762, 0.5641], ["N", 0.338, 0.0055, 0.5641], ["N", 0.1688, 0.1672, 0.5628], ["N", 0.3376, 0.509, 0.5646], ["N", 0.5015, 0.8391, 0.5632], ["N", 0.5078, 0.3392, 0.5651], ["N", 0.6669, 0.6696, 0.5674], ["N", 0.8357, 0.0076, 0.5645], ["N", 0.6732, 0.176, 0.5664], ["N", 0.8403, 0.5105, 0.5641], ["N", 0.004, 0.8394, 0.5645], ["N", 0.0043, 0.343, 0.5653], ["Ga", 0.1676, 0.6678, 0.5243], ["Ga", 0.3336, 0.9998, 0.524], ["Ga", 0.1665, 0.1657, 0.5231], ["Ga", 0.3352, 0.5026, 0.5244], ["Ga", 0.4999, 0.8335, 0.5239], ["Ga", 0.5022, 0.3351, 0.5246], ["Ga", 0.6666, 0.6668, 0.5255], ["Ga", 0.8331, 0.0008, 0.5244], ["Ga", 0.6678, 0.1684, 0.525], ["Ga", 0.8343, 0.5014, 0.5243], ["Ga", 0.0006, 0.8336, 0.5243], ["Ga", 0.9998, 0.3346, 0.5243], ["N", 0.0, 0.5, 0.5113], ["N", 0.1667, 0.8333, 0.5113], ["N", 0.0, 0.0, 0.5113], ["N", 0.1667, 0.3333, 0.5113], ["N", 0.3333, 0.6667, 0.5113], ["N", 0.3333, 0.1667, 0.5113], ["N", 0.5, 0.5, 0.5113], ["N", 0.6667, 0.8333, 0.5113], ["N", 0.5, 0.0, 0.5113], ["N", 0.6667, 0.3333, 0.5113], ["N", 0.8333, 0.6667, 0.5113], ["N", 0.8333, 0.1667, 0.5113], ["Ga", 0.0, 0.5, 0.471], ["Ga", 0.1667, 0.8333, 0.471], ["Ga", 0.0, 0.0, 0.471], ["Ga", 0.1667, 0.3333, 0.471], ["Ga", 0.3333, 0.6667, 0.471], ["Ga", 0.3333, 0.1667, 0.471], ["Ga", 0.5, 0.5, 0.471], ["Ga", 0.6667, 0.8333, 0.471], ["Ga", 0.5, 0.0, 0.471], ["Ga", 0.6667, 0.3333, 0.471], ["Ga", 0.8333, 0.6667, 0.471], ["Ga", 0.8333, 0.1667, 0.471], ["N", 0.1667, 0.6667, 0.4578], ["N", 0.3333, 1.0, 0.4578], ["N", 0.1667, 0.1667, 0.4578], ["N", 0.3333, 0.5, 0.4578], ["N", 0.5, 0.8333, 0.4578], ["N", 0.5, 0.3333, 0.4578], ["N", 0.6667, 0.6667, 0.4578], ["N", 0.8333, 1.0, 0.4578], ["N", 0.6667, 0.1667, 0.4578], ["N", 0.8333, 0.5, 0.4578], ["N", 0.0, 0.8333, 0.4578], ["N", 1.0, 0.3333, 0.4578], ["Ga", 0.1667, 0.6667, 0.4175], ["Ga", 0.3333, 1.0, 0.4175], ["Ga", 0.1667, 0.1667, 0.4175], ["Ga", 0.3333, 0.5, 0.4175], ["Ga", 0.5, 0.8333, 0.4175], ["Ga", 0.5, 0.3333, 0.4175], ["Ga", 0.6667, 0.6667, 0.4175], ["Ga", 0.8333, 1.0, 0.4175], ["Ga", 0.6667, 0.1667, 0.4175], ["Ga", 0.8333, 0.5, 0.4175], ["Ga", 0.0, 0.8333, 0.4175], ["Ga", 1.0, 0.3333, 0.4175], ["N", 0.0, 0.5, 0.4043], ["N", 0.1667, 0.8333, 0.4043], ["N", 0.0, 0.0, 0.4043], ["N", 0.1667, 0.3333, 0.4043], ["N", 0.3333, 0.6667, 0.4043], ["N", 0.3333, 0.1667, 0.4043], ["N", 0.5, 0.5, 0.4043], ["N", 0.6667, 0.8333, 0.4043], ["N", 0.5, 0.0, 0.4043], ["N", 0.6667, 0.3333, 0.4043], ["N", 0.8333, 0.6667, 0.4043], ["N", 0.8333, 0.1667, 0.4043], ["Ga", 0.0, 0.5, 0.364], ["Ga", 0.1667, 0.8333, 0.364], ["Ga", 0.0, 0.0, 0.364], ["Ga", 0.1667, 0.3333, 0.364], ["Ga", 0.3333, 0.6667, 0.364], ["Ga", 0.3333, 0.1667, 0.364], ["Ga", 0.5, 0.5, 0.364], ["Ga", 0.6667, 0.8333, 0.364], ["Ga", 0.5, 0.0, 0.364], ["Ga", 0.6667, 0.3333, 0.364], ["Ga", 0.8333, 0.6667, 0.364], ["Ga", 0.8333, 0.1667, 0.364], ["N", 0.1667, 0.6667, 0.3508], ["N", 0.3333, 1.0, 0.3508], ["N", 0.1667, 0.1667, 0.3508], ["N", 0.3333, 0.5, 0.3508], ["N", 0.5, 0.8333, 0.3508], ["N", 0.5, 0.3333, 0.3508], ["N", 0.6667, 0.6667, 0.3508], ["N", 0.8333, 1.0, 0.3508], ["N", 0.6667, 0.1667, 0.3508], ["N", 0.8333, 0.5, 0.3508], ["N", 0.0, 0.8333, 0.3508], ["N", 1.0, 0.3333, 0.3508], ["H", 0.3333, 1.0, 0.3298], ["H", 0.1667, 0.1667, 0.3298], ["H", 0.3333, 0.5, 0.3298], ["H", 0.5, 0.8333, 0.3298], ["H", 0.6667, 0.6667, 0.3298], ["H", 0.6667, 0.1667, 0.3298], ["H", 0.8333, 0.5, 0.3298], ["H", 0.0, 0.8333, 0.3298], ["H", 1.0, 0.3333, 0.3298], ["Ga", 0.9942, 0.4978, 0.0002], ["Ga", 0.1623, 0.8333, 0.0001], ["Ga", 0.9941, 0.9988, 0.0031], ["Ga", 0.1564, 0.3275, 0.0006], ["Ga", 0.33, 0.6674, 0.9999], ["Ga", 0.3278, 0.1609, 0.0022], ["Ga", 0.4893, 0.4895, 0.9985], ["Ga", 0.662, 0.8246, 0.9972], ["Ga", 0.5004, 0.9982, 0.9994], ["Ga", 0.6678, 0.3303, 0.9994], ["Ga", 0.8313, 0.6644, 0.0007], ["Ga", 0.8259, 0.1601, 1.0], ["N", 0.1618, 0.6647, 0.013], ["N", 0.3316, 0.996, 0.0135], ["N", 0.1631, 0.1666, 0.0142], ["N", 0.3263, 0.496, 0.0114], ["N", 0.4983, 0.8302, 0.0128], ["N", 0.498, 0.3287, 0.0127], ["N", 0.6593, 0.6558, 0.0121], ["N", 0.8244, 0.9926, 0.0138], ["N", 0.6637, 0.1647, 0.0137], ["N", 0.8302, 0.4984, 0.0135], ["N", 0.9961, 0.8322, 0.0137], ["N", 0.9944, 0.3314, 0.0129], ["Ga", 0.1664, 0.6666, 0.0533], ["Ga", 0.3339, 0.9992, 0.0536], ["Ga", 0.1666, 0.167, 0.0543], ["Ga", 0.3329, 0.4998, 0.053], ["Ga", 0.5007, 0.8333, 0.0529], ["Ga", 0.501, 0.3335, 0.0533], ["Ga", 0.6656, 0.6658, 0.0528], ["Ga", 0.831, 0.9986, 0.0536], ["Ga", 0.6662, 0.1663, 0.0535], ["Ga", 0.8329, 0.4997, 0.0537], ["Ga", 0.9999, 0.8329, 0.054], ["Ga", 0.999, 0.3332, 0.0535], ["N", 0.0, 0.5, 0.0667], ["N", 0.1667, 0.8333, 0.0667], ["N", 0.0, 0.0, 0.0667], ["N", 0.1667, 0.3333, 0.0667], ["N", 0.3333, 0.6667, 0.0667], ["N", 0.3333, 0.1667, 0.0667], ["N", 0.5, 0.5, 0.0667], ["N", 0.6667, 0.8333, 0.0667], ["N", 0.5, 0.0, 0.0667], ["N", 0.6667, 0.3333, 0.0667], ["N", 0.8333, 0.6667, 0.0667], ["N", 0.8333, 0.1667, 0.0667], ["Ga", 0.0, 0.5, 0.107], ["Ga", 0.1667, 0.8333, 0.107], ["Ga", 0.0, 0.0, 0.107], ["Ga", 0.1667, 0.3333, 0.107], ["Ga", 0.3333, 0.6667, 0.107], ["Ga", 0.3333, 0.1667, 0.107], ["Ga", 0.5, 0.5, 0.107], ["Ga", 0.6667, 0.8333, 0.107], ["Ga", 0.5, 0.0, 0.107], ["Ga", 0.6667, 0.3333, 0.107], ["Ga", 0.8333, 0.6667, 0.107], ["Ga", 0.8333, 0.1667, 0.107], ["N", 0.1667, 0.6667, 0.1202], ["N", 0.3333, 1.0, 0.1202], ["N", 0.1667, 0.1667, 0.1202], ["N", 0.3333, 0.5, 0.1202], ["N", 0.5, 0.8333, 0.1202], ["N", 0.5, 0.3333, 0.1202], ["N", 0.6667, 0.6667, 0.1202], ["N", 0.8333, 1.0, 0.1202], ["N", 0.6667, 0.1667, 0.1202], ["N", 0.8333, 0.5, 0.1202], ["N", 0.0, 0.8333, 0.1202], ["N", 1.0, 0.3333, 0.1202], ["Ga", 0.1667, 0.6667, 0.1605], ["Ga", 0.3333, 1.0, 0.1605], ["Ga", 0.1667, 0.1667, 0.1605], ["Ga", 0.3333, 0.5, 0.1605], ["Ga", 0.5, 0.8333, 0.1605], ["Ga", 0.5, 0.3333, 0.1605], ["Ga", 0.6667, 0.6667, 0.1605], ["Ga", 0.8333, 1.0, 0.1605], ["Ga", 0.6667, 0.1667, 0.1605], ["Ga", 0.8333, 0.5, 0.1605], ["Ga", 0.0, 0.8333, 0.1605], ["Ga", 1.0, 0.3333, 0.1605], ["N", 0.0, 0.5, 0.1737], ["N", 0.1667, 0.8333, 0.1737], ["N", 0.0, 0.0, 0.1737], ["N", 0.1667, 0.3333, 0.1737], ["N", 0.3333, 0.6667, 0.1737], ["N", 0.3333, 0.1667, 0.1737], ["N", 0.5, 0.5, 0.1737], ["N", 0.6667, 0.8333, 0.1737], ["N", 0.5, 0.0, 0.1737], ["N", 0.6667, 0.3333, 0.1737], ["N", 0.8333, 0.6667, 0.1737], ["N", 0.8333, 0.1667, 0.1737], ["Ga", 0.0, 0.5, 0.214], ["Ga", 0.1667, 0.8333, 0.214], ["Ga", 0.0, 0.0, 0.214], ["Ga", 0.1667, 0.3333, 0.214], ["Ga", 0.3333, 0.6667, 0.214], ["Ga", 0.3333, 0.1667, 0.214], ["Ga", 0.5, 0.5, 0.214], ["Ga", 0.6667, 0.8333, 0.214], ["Ga", 0.5, 0.0, 0.214], ["Ga", 0.6667, 0.3333, 0.214], ["Ga", 0.8333, 0.6667, 0.214], ["Ga", 0.8333, 0.1667, 0.214], ["N", 0.1667, 0.6667, 0.2272], ["N", 0.3333, 1.0, 0.2272], ["N", 0.1667, 0.1667, 0.2272], ["N", 0.3333, 0.5, 0.2272], ["N", 0.5, 0.8333, 0.2272], ["N", 0.5, 0.3333, 0.2272], ["N", 0.6667, 0.6667, 0.2272], ["N", 0.8333, 1.0, 0.2272], ["N", 0.6667, 0.1667, 0.2272], ["N", 0.8333, 0.5, 0.2272], ["N", 0.0, 0.8333, 0.2272], ["N", 1.0, 0.3333, 0.2272], ["H", 0.3333, 1.0, 0.2482], ["H", 0.1667, 0.1667, 0.2482], ["H", 0.3333, 0.5, 0.2482], ["H", 0.5, 0.8333, 0.2482], ["H", 0.6667, 0.6667, 0.2482], ["H", 0.6667, 0.1667, 0.2482], ["H", 0.8333, 0.5, 0.2482], ["H", 0.0, 0.8333, 0.2482], ["H", 1.0, 0.3333, 0.2482], ["O", 0.861, 0.4595, 0.906], ["O", 0.1861, 0.4661, 0.6501], ["Si", 0.3002, 0.369, 0.8836], ["N", 0.5073, 0.8732, 0.6636], ["O", 0.8901, 0.6575, 0.782], ["O", 0.7346, 0.3951, 0.6158], ["Ga", 0.7878, 0.5766, 0.694], ["Ga", 0.3458, 0.8679, 0.682], ["Ga", 0.0068, 0.5913, 0.8827], ["O", 0.4333, 0.4154, 0.9609], ["N", 0.8313, 0.8046, 0.827], ["O", 0.591, 0.5634, 0.792], ["N", 0.0421, 0.9388, 0.6695], ["Ga", 0.8684, 0.9764, 0.8414], ["Si", 0.6041, 0.5257, 0.8904], ["O", 0.9935, 0.5203, 0.9613], ["Si", 0.8628, 0.5292, 0.6304], ["Ga", 0.0128, 0.8617, 0.9447], ["O", 0.9588, 0.7032, 0.8651], ["Ga", 0.7501, 0.3537, 0.7525], ["N", 0.8163, 0.5388, 0.7323], ["N", 0.0987, 0.3481, 0.8105], ["Ga", 0.3512, 0.0287, 0.6327], ["O", 0.8021, 0.8511, 0.761], ["N", 0.1615, 0.8425, 0.9602], ["Ga", 0.7713, 0.7186, 0.793], ["N", 0.823, 0.0975, 0.822], ["O", 0.4718, 0.2037, 0.9229], ["Si", 0.306, 0.3021, 0.6271], ["O", 0.2467, 0.7934, 0.8621], ["Si", 0.9631, 0.9486, 0.7478], ["O", 0.2714, 0.9537, 0.9114], ["N", 0.6513, 0.9329, 0.7163], ["O", 0.2081, 0.1261, 0.8157], ["Si", 0.6369, 0.373, 0.8425], ["O", 0.2651, 0.2454, 0.9073], ["Ga", 0.2198, 0.0975, 0.6802], ["O", 0.3212, 0.1655, 0.6141], ["Ga", 0.0216, 0.86, 0.6346], ["N", 0.8307, 0.1536, 0.9614], ["Si", 0.9116, 0.9827, 0.8963], ["N", 0.5, 0.3079, 0.8197], ["Ga", 0.4995, 0.8261, 0.9457], ["N", 0.3417, 0.7205, 0.6163], ["Ga", 0.3439, 0.0082, 0.947], ["N", 0.4711, 0.8286, 0.9085], ["Si", 0.9561, 0.6749, 0.7522], ["N", 0.7797, 0.7466, 0.6991], ["N", 0.6672, 0.5392, 0.9228], ["Si", 0.8214, 0.6817, 0.8494], ["Ga", 0.0406, 0.3623, 0.6285], ["O", 0.0581, 0.2832, 0.6866], ["O", 0.087, 0.0912, 0.765], ["N", 0.3529, 0.0854, 0.8577], ["O", 0.8776, 0.6782, 0.6173], ["O", 0.3539, 0.8261, 0.7689], ["Ga", 0.1722, 0.2431, 0.7964], ["N", 0.6887, 0.3356, 0.9598], ["Si", 0.3578, 0.9368, 0.8465], ["Ga", 0.6414, 0.063, 0.8247], ["Ga", 0.3513, 0.1258, 0.894], ["O", 0.8592, 0.5432, 0.663], ["Ga", 0.304, 0.8066, 0.8973], ["O", 0.3181, 0.6828, 0.9614], ["O", 0.7001, 0.1505, 0.9044], ["O", 0.3488, 0.059, 0.7666], ["Ga", 0.6584, 0.7699, 0.7273], ["O", 0.3312, 0.4941, 0.6936], ["Si", 0.9043, 0.9118, 0.6895], ["Si", 0.5114, 0.3966, 0.7899], ["Ga", 0.9066, 0.2572, 0.8007], ["O", 0.0924, 0.6582, 0.7492], ["Ga", 0.7922, 0.3048, 0.8821], ["Ga", 0.4974, 0.2053, 0.7004], ["Si", 0.1893, 0.6985, 0.631], ["O", 0.5972, 0.3999, 0.6992], ["O", 0.8557, 0.6792, 0.9614], ["N", 0.5059, 0.0031, 0.9595], ["Ga", 0.2794, 0.1587, 0.7526], ["O", 0.008, 0.0305, 0.8687], ["O", 0.5644, 0.0583, 0.7912], ["Si", 0.719, 0.1147, 0.7195], ["O", 0.4464, 0.503, 0.8927], ["Ga", 0.8314, 0.5033, 0.9421], ["Ga", 0.6078, 0.4867, 0.734], ["Si", 0.6575, 0.9599, 0.6814], ["Si", 0.337, 0.508, 0.7271], ["O", 0.1194, 0.2761, 0.9599], ["Ga", 0.8268, 0.0038, 0.6295], ["O", 0.7552, 0.5282, 0.8334], ["N", 0.8934, 0.8472, 0.9164], ["O", 0.0166, 0.8381, 0.742], ["O", 0.1409, 0.655, 0.9105], ["Si", 0.9612, 0.1347, 0.9499], ["N", 0.374, 0.0592, 0.6715], ["O", 0.1821, 0.4095, 0.8794], ["N", 0.1786, 0.8519, 0.6184], ["O", 0.3204, 0.1714, 0.7153], ["O", 0.8318, 0.3422, 0.7829], ["N", 0.2669, 0.2689, 0.6605], ["Si", 0.2126, 0.3793, 0.6741], ["O", 0.4909, 0.0029, 0.6158], ["O", 0.3149, 0.3063, 0.8549], ["Ga", 0.0329, 0.2231, 0.7219], ["O", 0.802, 0.9621, 0.6677], ["O", 0.965, 0.4265, 0.862], ["Si", 0.3388, 0.1963, 0.8362], ["N", 0.631, 0.784, 0.9596], ["O", 0.963, 0.9697, 0.6143], ["O", 0.985, 0.0072, 0.9641], ["N", 0.0261, 0.5377, 0.6188], ["O", 0.9661, 0.1207, 0.917], ["O", 0.2938, 0.6211, 0.7353], ["O", 0.626, 0.1905, 0.7282], ["O", 0.7141, 0.129, 0.6851], ["O", 0.8834, 0.1915, 0.6178], ["Si", 0.2603, 0.7427, 0.7426], ["O", 0.2898, 0.1301, 0.964], ["Si", 0.4988, 0.8568, 0.6287], ["Ga", 0.0893, 0.379, 0.8475], ["O", 0.5816, 0.3596, 0.7628], ["O", 0.5877, 0.3871, 0.8741], ["Ga", 0.7272, 0.7235, 0.9375], ["O", 0.167, 0.2981, 0.6112], ["N", 0.5218, 0.9622, 0.8521], ["O", 0.6962, 0.2664, 0.8479], ["O", 0.3477, 0.3214, 0.7772], ["O", 0.2088, 0.3509, 0.7375], ["O", 0.3019, 0.8516, 0.7174], ["Ga", 0.155, 0.6718, 0.9486], ["Ga", 0.605, 0.9605, 0.8856], ["N", 0.9668, 0.0257, 0.7171], ["N", 0.6508, 0.8796, 0.6151], ["N", 0.5138, 0.5843, 0.735], ["O", 0.6996, 0.6595, 0.8718], ["Ga", 0.6796, 0.1619, 0.9444], ["O", 0.1963, 0.7267, 0.6632], ["O", 0.3166, 0.9265, 0.8143], ["Si", 0.3979, 0.9714, 0.785], ["Ga", 0.5552, 0.3696, 0.9419], ["Ga", 0.2713, 0.2675, 0.9458], ["O", 0.8672, 0.213, 0.7345], ["O", 0.4426, 0.4404, 0.6158], ["O", 0.7651, 0.9494, 0.8799]]}, "structure_after_r2scan": {"lattice_angstrom": [[9.567, 5.524, 0.0], [-9.567, 5.524, 0.0], [0.0, 0.0, 48.541]], "sites_fractional": [["Ga", 0.0069, 0.5105, 0.5778], ["Ga", 0.1713, 0.8389, 0.5784], ["Ga", 0.0002, 0.0012, 0.5768], ["Ga", 0.1724, 0.3335, 0.5746], ["Ga", 0.3369, 0.6737, 0.5784], ["Ga", 0.3374, 0.1685, 0.5756], ["Ga", 0.4959, 0.4956, 0.5804], ["Ga", 0.6649, 0.8376, 0.5784], ["Ga", 0.5042, 0.0023, 0.5772], ["Ga", 0.6776, 0.3433, 0.5794], ["Ga", 0.8387, 0.6715, 0.5784], ["Ga", 0.8394, 0.1712, 0.5791], ["N", 0.1706, 0.673, 0.5642], ["N", 0.3379, 0.0029, 0.5644], ["N", 0.1688, 0.1642, 0.5631], ["N", 0.3371, 0.5057, 0.5647], ["N", 0.5012, 0.8368, 0.5633], ["N", 0.5072, 0.3359, 0.5653], ["N", 0.6664, 0.6662, 0.5675], ["N", 0.8354, 0.0046, 0.5646], ["N", 0.6728, 0.1726, 0.5665], ["N", 0.84, 0.5074, 0.5642], ["N", 0.0034, 0.8362, 0.5646], ["N", 0.0041, 0.3394, 0.5655], ["Ga", 0.1674, 0.6676, 0.5245], ["Ga", 0.3336, 0.9996, 0.5243], ["Ga", 0.1665, 0.1654, 0.5235], ["Ga", 0.335, 0.5021, 0.5246], ["Ga", 0.4998, 0.8334, 0.5241], ["Ga", 0.5019, 0.3345, 0.5249], ["Ga", 0.6663, 0.6663, 0.5257], ["Ga", 0.8332, 0.0006, 0.5246], ["Ga", 0.6677, 0.1677, 0.5252], ["Ga", 0.8343, 0.5011, 0.5244], ["Ga", 0.0005, 0.8333, 0.5245], ["Ga", 0.9998, 0.3342, 0.5246], ["N", 0.0, 0.5, 0.5113], ["N", 0.1667, 0.8333, 0.5113], ["N", 0.0, 0.0, 0.5113], ["N", 0.1667, 0.3333, 0.5113], ["N", 0.3333, 0.6667, 0.5113], ["N", 0.3333, 0.1667, 0.5113], ["N", 0.5, 0.5, 0.5113], ["N", 0.6667, 0.8333, 0.5113], ["N", 0.5, 0.0, 0.5113], ["N", 0.6667, 0.3333, 0.5113], ["N", 0.8333, 0.6667, 0.5113], ["N", 0.8333, 0.1667, 0.5113], ["Ga", 0.0, 0.5, 0.471], ["Ga", 0.1667, 0.8333, 0.471], ["Ga", 0.0, 0.0, 0.471], ["Ga", 0.1667, 0.3333, 0.471], ["Ga", 0.3333, 0.6667, 0.471], ["Ga", 0.3333, 0.1667, 0.471], ["Ga", 0.5, 0.5, 0.471], ["Ga", 0.6667, 0.8333, 0.471], ["Ga", 0.5, 0.0, 0.471], ["Ga", 0.6667, 0.3333, 0.471], ["Ga", 0.8333, 0.6667, 0.471], ["Ga", 0.8333, 0.1667, 0.471], ["N", 0.1667, 0.6667, 0.4578], ["N", 0.3333, 1.0, 0.4578], ["N", 0.1667, 0.1667, 0.4578], ["N", 0.3333, 0.5, 0.4578], ["N", 0.5, 0.8333, 0.4578], ["N", 0.5, 0.3333, 0.4578], ["N", 0.6667, 0.6667, 0.4578], ["N", 0.8333, 1.0, 0.4578], ["N", 0.6667, 0.1667, 0.4578], ["N", 0.8333, 0.5, 0.4578], ["N", 0.0, 0.8333, 0.4578], ["N", 1.0, 0.3333, 0.4578], ["Ga", 0.1667, 0.6667, 0.4175], ["Ga", 0.3333, 1.0, 0.4175], ["Ga", 0.1667, 0.1667, 0.4175], ["Ga", 0.3333, 0.5, 0.4175], ["Ga", 0.5, 0.8333, 0.4175], ["Ga", 0.5, 0.3333, 0.4175], ["Ga", 0.6667, 0.6667, 0.4175], ["Ga", 0.8333, 1.0, 0.4175], ["Ga", 0.6667, 0.1667, 0.4175], ["Ga", 0.8333, 0.5, 0.4175], ["Ga", 0.0, 0.8333, 0.4175], ["Ga", 1.0, 0.3333, 0.4175], ["N", 0.0, 0.5, 0.4043], ["N", 0.1667, 0.8333, 0.4043], ["N", 0.0, 0.0, 0.4043], ["N", 0.1667, 0.3333, 0.4043], ["N", 0.3333, 0.6667, 0.4043], ["N", 0.3333, 0.1667, 0.4043], ["N", 0.5, 0.5, 0.4043], ["N", 0.6667, 0.8333, 0.4043], ["N", 0.5, 0.0, 0.4043], ["N", 0.6667, 0.3333, 0.4043], ["N", 0.8333, 0.6667, 0.4043], ["N", 0.8333, 0.1667, 0.4043], ["Ga", 0.0, 0.5, 0.364], ["Ga", 0.1667, 0.8333, 0.364], ["Ga", 0.0, 0.0, 0.364], ["Ga", 0.1667, 0.3333, 0.364], ["Ga", 0.3333, 0.6667, 0.364], ["Ga", 0.3333, 0.1667, 0.364], ["Ga", 0.5, 0.5, 0.364], ["Ga", 0.6667, 0.8333, 0.364], ["Ga", 0.5, 0.0, 0.364], ["Ga", 0.6667, 0.3333, 0.364], ["Ga", 0.8333, 0.6667, 0.364], ["Ga", 0.8333, 0.1667, 0.364], ["N", 0.1667, 0.6667, 0.3508], ["N", 0.3333, 1.0, 0.3508], ["N", 0.1667, 0.1667, 0.3508], ["N", 0.3333, 0.5, 0.3508], ["N", 0.5, 0.8333, 0.3508], ["N", 0.5, 0.3333, 0.3508], ["N", 0.6667, 0.6667, 0.3508], ["N", 0.8333, 1.0, 0.3508], ["N", 0.6667, 0.1667, 0.3508], ["N", 0.8333, 0.5, 0.3508], ["N", 0.0, 0.8333, 0.3508], ["N", 1.0, 0.3333, 0.3508], ["H", 0.3333, 1.0, 0.3298], ["H", 0.1667, 0.1667, 0.3298], ["H", 0.3333, 0.5, 0.3298], ["H", 0.5, 0.8333, 0.3298], ["H", 0.6667, 0.6667, 0.3298], ["H", 0.6667, 0.1667, 0.3298], ["H", 0.8333, 0.5, 0.3298], ["H", 0.0, 0.8333, 0.3298], ["H", 1.0, 0.3333, 0.3298], ["Ga", 0.9946, 0.4989, 0.0001], ["Ga", 0.1628, 0.834, 0.0001], ["Ga", 0.9946, 0.9997, 0.0029], ["Ga", 0.1567, 0.328, 0.0004], ["Ga", 0.3306, 0.6683, 0.9998], ["Ga", 0.3277, 0.1617, 0.0021], ["Ga", 0.4903, 0.4908, 0.9983], ["Ga", 0.6618, 0.825, 0.9971], ["Ga", 0.5009, 0.9995, 0.9994], ["Ga", 0.6682, 0.331, 0.9992], ["Ga", 0.8324, 0.6656, 0.0006], ["Ga", 0.8261, 0.1605, 0.9998], ["N", 0.1625, 0.6654, 0.0132], ["N", 0.3319, 0.9971, 0.0137], ["N", 0.1633, 0.1674, 0.0144], ["N", 0.3268, 0.4965, 0.0115], ["N", 0.4988, 0.8311, 0.0129], ["N", 0.4983, 0.3293, 0.0128], ["N", 0.6601, 0.6567, 0.0121], ["N", 0.825, 0.9931, 0.0139], ["N", 0.6647, 0.1656, 0.0138], ["N", 0.8307, 0.4993, 0.0136], ["N", 0.9969, 0.8335, 0.0139], ["N", 0.995, 0.3323, 0.0129], ["Ga", 0.1663, 0.6666, 0.0532], ["Ga", 0.3338, 0.9992, 0.0535], ["Ga", 0.1665, 0.1671, 0.0542], ["Ga", 0.3329, 0.4999, 0.0528], ["Ga", 0.5007, 0.8336, 0.0528], ["Ga", 0.5009, 0.3335, 0.0531], ["Ga", 0.6656, 0.6657, 0.0527], ["Ga", 0.8309, 0.9986, 0.0535], ["Ga", 0.6663, 0.1665, 0.0534], ["Ga", 0.8328, 0.4998, 0.0535], ["Ga", 0.9998, 0.8331, 0.0539], ["Ga", 0.9991, 0.3332, 0.0533], ["N", 0.0, 0.5, 0.0667], ["N", 0.1667, 0.8333, 0.0667], ["N", 0.0, 0.0, 0.0667], ["N", 0.1667, 0.3333, 0.0667], ["N", 0.3333, 0.6667, 0.0667], ["N", 0.3333, 0.1667, 0.0667], ["N", 0.5, 0.5, 0.0667], ["N", 0.6667, 0.8333, 0.0667], ["N", 0.5, 0.0, 0.0667], ["N", 0.6667, 0.3333, 0.0667], ["N", 0.8333, 0.6667, 0.0667], ["N", 0.8333, 0.1667, 0.0667], ["Ga", 0.0, 0.5, 0.107], ["Ga", 0.1667, 0.8333, 0.107], ["Ga", 0.0, 0.0, 0.107], ["Ga", 0.1667, 0.3333, 0.107], ["Ga", 0.3333, 0.6667, 0.107], ["Ga", 0.3333, 0.1667, 0.107], ["Ga", 0.5, 0.5, 0.107], ["Ga", 0.6667, 0.8333, 0.107], ["Ga", 0.5, 0.0, 0.107], ["Ga", 0.6667, 0.3333, 0.107], ["Ga", 0.8333, 0.6667, 0.107], ["Ga", 0.8333, 0.1667, 0.107], ["N", 0.1667, 0.6667, 0.1202], ["N", 0.3333, 1.0, 0.1202], ["N", 0.1667, 0.1667, 0.1202], ["N", 0.3333, 0.5, 0.1202], ["N", 0.5, 0.8333, 0.1202], ["N", 0.5, 0.3333, 0.1202], ["N", 0.6667, 0.6667, 0.1202], ["N", 0.8333, 1.0, 0.1202], ["N", 0.6667, 0.1667, 0.1202], ["N", 0.8333, 0.5, 0.1202], ["N", 0.0, 0.8333, 0.1202], ["N", 1.0, 0.3333, 0.1202], ["Ga", 0.1667, 0.6667, 0.1605], ["Ga", 0.3333, 1.0, 0.1605], ["Ga", 0.1667, 0.1667, 0.1605], ["Ga", 0.3333, 0.5, 0.1605], ["Ga", 0.5, 0.8333, 0.1605], ["Ga", 0.5, 0.3333, 0.1605], ["Ga", 0.6667, 0.6667, 0.1605], ["Ga", 0.8333, 1.0, 0.1605], ["Ga", 0.6667, 0.1667, 0.1605], ["Ga", 0.8333, 0.5, 0.1605], ["Ga", 0.0, 0.8333, 0.1605], ["Ga", 1.0, 0.3333, 0.1605], ["N", 0.0, 0.5, 0.1737], ["N", 0.1667, 0.8333, 0.1737], ["N", 0.0, 0.0, 0.1737], ["N", 0.1667, 0.3333, 0.1737], ["N", 0.3333, 0.6667, 0.1737], ["N", 0.3333, 0.1667, 0.1737], ["N", 0.5, 0.5, 0.1737], ["N", 0.6667, 0.8333, 0.1737], ["N", 0.5, 0.0, 0.1737], ["N", 0.6667, 0.3333, 0.1737], ["N", 0.8333, 0.6667, 0.1737], ["N", 0.8333, 0.1667, 0.1737], ["Ga", 0.0, 0.5, 0.214], ["Ga", 0.1667, 0.8333, 0.214], ["Ga", 0.0, 0.0, 0.214], ["Ga", 0.1667, 0.3333, 0.214], ["Ga", 0.3333, 0.6667, 0.214], ["Ga", 0.3333, 0.1667, 0.214], ["Ga", 0.5, 0.5, 0.214], ["Ga", 0.6667, 0.8333, 0.214], ["Ga", 0.5, 0.0, 0.214], ["Ga", 0.6667, 0.3333, 0.214], ["Ga", 0.8333, 0.6667, 0.214], ["Ga", 0.8333, 0.1667, 0.214], ["N", 0.1667, 0.6667, 0.2272], ["N", 0.3333, 1.0, 0.2272], ["N", 0.1667, 0.1667, 0.2272], ["N", 0.3333, 0.5, 0.2272], ["N", 0.5, 0.8333, 0.2272], ["N", 0.5, 0.3333, 0.2272], ["N", 0.6667, 0.6667, 0.2272], ["N", 0.8333, 1.0, 0.2272], ["N", 0.6667, 0.1667, 0.2272], ["N", 0.8333, 0.5, 0.2272], ["N", 0.0, 0.8333, 0.2272], ["N", 1.0, 0.3333, 0.2272], ["H", 0.3333, 1.0, 0.2482], ["H", 0.1667, 0.1667, 0.2482], ["H", 0.3333, 0.5, 0.2482], ["H", 0.5, 0.8333, 0.2482], ["H", 0.6667, 0.6667, 0.2482], ["H", 0.6667, 0.1667, 0.2482], ["H", 0.8333, 0.5, 0.2482], ["H", 0.0, 0.8333, 0.2482], ["H", 1.0, 0.3333, 0.2482], ["O", 0.8636, 0.4584, 0.9064], ["O", 0.1837, 0.4596, 0.6506], ["Si", 0.3051, 0.3742, 0.8836], ["N", 0.5036, 0.863, 0.6639], ["O", 0.8841, 0.643, 0.782], ["O", 0.7334, 0.3878, 0.6157], ["Ga", 0.7805, 0.5637, 0.694], ["Ga", 0.3414, 0.8562, 0.6824], ["Ga", 0.008, 0.5888, 0.8826], ["O", 0.435, 0.4159, 0.9613], ["N", 0.8351, 0.8003, 0.8267], ["O", 0.5884, 0.5571, 0.7921], ["N", 0.0397, 0.9293, 0.6695], ["Ga", 0.8742, 0.9725, 0.8405], ["Si", 0.608, 0.5268, 0.8904], ["O", 0.9936, 0.5235, 0.9617], ["Si", 0.861, 0.5216, 0.6305], ["Ga", 0.016, 0.8633, 0.9443], ["O", 0.9602, 0.702, 0.8659], ["Ga", 0.744, 0.3429, 0.7529], ["N", 0.8076, 0.5256, 0.7324], ["N", 0.0944, 0.3419, 0.8108], ["Ga", 0.3473, 0.02, 0.6336], ["O", 0.7997, 0.8395, 0.7607], ["N", 0.1627, 0.8432, 0.9606], ["Ga", 0.7695, 0.7089, 0.7932], ["N", 0.8198, 0.0822, 0.8201], ["O", 0.4688, 0.2009, 0.9234], ["Si", 0.3052, 0.2969, 0.6279], ["O", 0.2482, 0.7981, 0.8618], ["Si", 0.9618, 0.9368, 0.7481], ["O", 0.2617, 0.9548, 0.9121], ["N", 0.6488, 0.9229, 0.7167], ["O", 0.2045, 0.1222, 0.8173], ["Si", 0.6383, 0.3699, 0.8429], ["O", 0.2678, 0.2504, 0.9076], ["Ga", 0.217, 0.0885, 0.6808], ["O", 0.3203, 0.1597, 0.6148], ["Ga", 0.0197, 0.8516, 0.6348], ["N", 0.8306, 0.1529, 0.9614], ["Si", 0.9108, 0.9831, 0.8962], ["N", 0.5001, 0.3044, 0.8201], ["Ga", 0.4991, 0.8275, 0.9453], ["N", 0.3399, 0.7135, 0.6164], ["Ga", 0.345, 0.0106, 0.9469], ["N", 0.4695, 0.8378, 0.9085], ["Si", 0.9478, 0.6595, 0.752], ["N", 0.7764, 0.7353, 0.6992], ["N", 0.6702, 0.5394, 0.923], ["Si", 0.824, 0.6792, 0.8495], ["Ga", 0.038, 0.3549, 0.6294], ["O", 0.0529, 0.2731, 0.6865], ["O", 0.0826, 0.0792, 0.7657], ["N", 0.3568, 0.0875, 0.8586], ["O", 0.8756, 0.6703, 0.6173], ["O", 0.327, 0.8078, 0.7705], ["Ga", 0.1673, 0.2351, 0.7972], ["N", 0.6892, 0.3366, 0.9599], ["Si", 0.3606, 0.9409, 0.8462], ["Ga", 0.6334, 0.0287, 0.8208], ["Ga", 0.347, 0.1264, 0.8944], ["O", 0.8562, 0.5338, 0.663], ["Ga", 0.3017, 0.8131, 0.8972], ["O", 0.318, 0.685, 0.9617], ["O", 0.7009, 0.1516, 0.9048], ["O", 0.3484, 0.0557, 0.7654], ["Ga", 0.6575, 0.7593, 0.7277], ["O", 0.3222, 0.4911, 0.6945], ["Si", 0.9013, 0.8993, 0.6897], ["Si", 0.5088, 0.3903, 0.7901], ["Ga", 0.9022, 0.2494, 0.8013], ["O", 0.0789, 0.6353, 0.7479], ["Ga", 0.7932, 0.3048, 0.8821], ["Ga", 0.4936, 0.1942, 0.7008], ["Si", 0.1871, 0.6912, 0.631], ["O", 0.5917, 0.3881, 0.6989], ["O", 0.8564, 0.6819, 0.9619], ["N", 0.5062, 0.0047, 0.9599], ["Ga", 0.2756, 0.1562, 0.7526], ["O", 0.0082, 0.0309, 0.8688], ["O", 0.5578, 0.033, 0.788], ["Si", 0.7158, 0.1046, 0.7197], ["O", 0.4512, 0.5064, 0.8932], ["Ga", 0.8311, 0.5046, 0.9417], ["Ga", 0.6038, 0.4749, 0.7342], ["Si", 0.6536, 0.9492, 0.6819], ["Si", 0.334, 0.4952, 0.7281], ["O", 0.1203, 0.2773, 0.9605], ["Ga", 0.8253, 0.9958, 0.6303], ["O", 0.7558, 0.5259, 0.8339], ["N", 0.894, 0.8493, 0.9168], ["O", 0.0133, 0.8245, 0.7425], ["O", 0.1417, 0.6577, 0.9105], ["Si", 0.9624, 0.1356, 0.9498], ["N", 0.3697, 0.047, 0.6722], ["O", 0.1893, 0.4177, 0.8792], ["N", 0.1767, 0.8448, 0.6185], ["O", 0.3168, 0.1601, 0.7153], ["O", 0.8213, 0.3288, 0.7836], ["N", 0.2657, 0.2635, 0.6612], ["Si", 0.2088, 0.3725, 0.6748], ["O", 0.4872, 0.9952, 0.6162], ["O", 0.318, 0.3082, 0.8552], ["Ga", 0.0288, 0.2086, 0.7215], ["O", 0.7983, 0.951, 0.6681], ["O", 0.9688, 0.4256, 0.8625], ["Si", 0.3398, 0.1956, 0.8367], ["N", 0.6281, 0.7818, 0.9597], ["O", 0.9601, 0.9616, 0.6144], ["O", 0.9865, 0.0095, 0.9644], ["N", 0.0241, 0.5302, 0.619], ["O", 0.9701, 0.1225, 0.917], ["O", 0.2851, 0.5979, 0.7402], ["O", 0.6225, 0.1803, 0.7283], ["O", 0.7094, 0.1182, 0.6852], ["O", 0.8822, 0.1847, 0.6182], ["Si", 0.2478, 0.7201, 0.7435], ["O", 0.2889, 0.1317, 0.9643], ["Si", 0.497, 0.8498, 0.6291], ["Ga", 0.0945, 0.3822, 0.8474], ["O", 0.576, 0.3491, 0.7631], ["O", 0.5889, 0.3873, 0.8745], ["Ga", 0.7287, 0.7247, 0.9374], ["O", 0.1662, 0.2927, 0.6117], ["N", 0.5227, 0.9597, 0.8509], ["O", 0.7003, 0.2676, 0.8488], ["O", 0.3439, 0.3144, 0.7781], ["O", 0.2097, 0.3309, 0.7366], ["O", 0.2992, 0.8258, 0.7177], ["Ga", 0.1552, 0.6732, 0.9483], ["Ga", 0.6053, 0.9646, 0.8849], ["N", 0.9673, 0.0132, 0.7171], ["N", 0.6496, 0.8749, 0.6153], ["N", 0.5109, 0.5728, 0.735], ["O", 0.7041, 0.6611, 0.8721], ["Ga", 0.6798, 0.1626, 0.9441], ["O", 0.1915, 0.718, 0.6632], ["O", 0.3201, 0.9358, 0.8142], ["Si", 0.3898, 0.9624, 0.7838], ["Ga", 0.5552, 0.3687, 0.9415], ["Ga", 0.2723, 0.2701, 0.9459], ["O", 0.8651, 0.2016, 0.7343], ["O", 0.4412, 0.4344, 0.6159], ["O", 0.764, 0.9499, 0.8807]]}, "definitions": "The barrier for holes is the channel's valence edge less the insulator's, and that for electrons is the insulator's conduction edge less the channel's. By our own rule, the glass's valence edge passes over one filled level for every 20 anions, which in oxides usually puts it 0.2 to 0.7 eV under the highest, and with nitrogen can put it further. Its conduction edge passes over up to as many empty levels that are spread over fewer than ten atoms.", "run_times": ["r²SCAN and HSE06 on the channel's crystal (4 atoms): 11 s on 16 vCPUs (Intel Xeon).", "melt, quench and vibrations of the glass with PET-MAD, 6 runs (124 atoms): 1,960 to 2,865 s each on 4 vCPUs (AMD EPYC).", "r²SCAN relaxation of the glass in the DFT code, 6 runs (124 atoms): 191 to 854 s each on 16 vCPUs (AMD EPYC, Intel Xeon).", "levels of the glass in the DFT code, once with HSE06 and twice with dielectric-dependent PBE0, 6 runs (124 atoms): 602 to 802 s each on 16 vCPUs (Intel Xeon).", "melt and quench of the insulator on the channel with PET-MAD, 10 runs (312 atoms): 718 to 1,757 s each on 16 vCPUs (AMD EPYC, Intel Xeon).", "r²SCAN relaxation of the stack in the DFT code, 10 runs (402 atoms): 691 to 1,181 s each on 16 vCPUs (AMD EPYC, Intel Xeon)."]}